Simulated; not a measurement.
{"formula": "C18H14N2O3S", "space_group": "P-1", "property": "spin–orbit splittings at the band edges", "method": {"name": "r²SCAN with spin–orbit coupling", "program": "dft", "known_error": "In our tests on 11 semiconductors with no atom heavier than tellurium, r²SCAN's split-off energies were typically 5% under the measured ones (in Carrier and Wei, arXiv:cond-mat/0403409), while its gaps are usually too narrow, and its spin splittings have had only one test against measurement (Sakano et al., arXiv:1205.3005)."}, "notes": ["The bands, and so the gap, were made self-consistent with spin–orbit coupling, with no atom moved.", "The crystal has an inversion, which with time reversal keeps every level twofold, so no band's spins are split.", "Coordinates of k are in the reciprocal axes of the conventional cell.", "The remaining notes are on the crystal's structure and ground state.", "In a crystal of molecules, the gap in r²SCAN+rVV10 was typically 35 to 45% narrower than by G₀W₀ in our tests."], "structure": {"cell": {"a": 7.838, "b": 7.988, "c": 12.343, "alpha": 83.06, "beta": 88, "gamma": 67.29}, "sites": [["C", "2i", 0.0183, 0.4096, 0.2566], ["C", "2i", 0.0218, 0.6938, 0.8108], ["C", "2i", 0.1361, 0.5717, 0.8973], ["C", "2i", 0.1632, 0.3937, 0.8792], ["C", "2i", 0.2089, 0.7659, 0.0171], ["C", "2i", 0.2197, 0.5953, 0.9912], ["C", "2i", 0.2347, 0.8182, 0.5662], ["C", "2i", 0.2669, 0.2398, 0.9489], ["C", "2i", 0.2747, 0.3445, 0.538], ["C", "2i", 0.2949, 0.2206, 0.6312], ["C", "2i", 0.2953, 0.7781, 0.1093], ["C", "2i", 0.323, 0.4373, 0.062], ["C", "2i", 0.3948, 0.6199, 0.1793], ["C", "2i", 0.3814, 0.9234, 0.4011], ["C", "2i", 0.4093, 0.4507, 0.156], ["C", "2i", 0.398, 0.8039, 0.4962], ["C", "2i", 0.4278, 0.3315, 0.4751], ["C", "2i", 0.4667, 0.0866, 0.6632], ["H", "2i", 0.0268, 0.159, 0.1994], ["H", "2i", 0.1031, 0.3715, 0.3294], ["H", "2i", 0.1346, 0.8869, 0.9616], ["H", "2i", 0.1411, 0.4493, 0.514], ["H", "2i", 0.1298, 0.9569, 0.5573], ["H", "2i", 0.1704, 0.7283, 0.5426], ["H", "2i", 0.274, 0.7782, 0.6522], ["H", "2i", 0.2467, 1.028, 0.3775], ["H", "2i", 0.2923, 0.9093, 0.1265], ["H", "2i", 0.298, 0.0995, 0.9366], ["H", "2i", 0.4109, 0.427, 0.402], ["H", "2i", 0.4622, 0.6316, 0.2516], ["H", "2i", 0.4819, -0.0082, 0.7365], ["H", "2i", 0.4882, 0.3258, 0.2068], ["O", "2i", 0.06, 0.6945, 0.3651], ["O", "2i", 0.1359, 0.0735, 0.7814], ["O", "2i", 0.4372, 0.123, 0.1057], ["N", "2i", 0.0645, 0.4062, 0.7847], ["N", "2i", 0.3429, 0.2628, 0.0387], ["S", "2i", 0.0974, 0.2364, 0.7074]], "relaxed_in": "r²SCAN+rVV10", "starting_structure": "a measured one from the Crystallography Open Database"}, "values": {"r²SCAN_gap_without_the_coupling_eV": 2.24, "r²SCAN_gap_with_the_coupling_eV": 2.24, "valence_top_at": "zone-boundary point k = (0.5, 0.5, 0.5)", "conduction_bottom_at": "zone-boundary point k = (0.5, 0.5, 0.5)", "valence_spin_splitting_meV": 0, "valence_spin_splitting_coefficient_α_eV_Å": 0, "conduction_spin_splitting_meV": 0, "conduction_spin_splitting_coefficient_α_eV_Å": 0}, "ground_state": {"method": "r²SCAN+rVV10", "program": "dft", "energy_above_hull_meV_per_atom": 275, "magnetic_order": "none"}, "notes_on_the_results": {"notes": ["Without the coupling, neither edge is a threefold level that lies clear of the other bands, so no split-off energy is given.", "The remaining notes are on the crystal's structure and ground state.", "Its volume ends 5% smaller than in the measured structure from which it began. The calculation leaves out thermal and zero-point expansion."]}, "run_times": {"this_property": ["r²SCAN single point, 2 runs (76 atoms): 7 s (18 k-points) and 60 s (75 k-points) on 16 vCPUs.", "r²SCAN single point with band energies, 2 runs (76 atoms, 18 k-points): 20 s (bands at 8 k-points) and 88 s (bands at 95 k-points) on 16 vCPUs (Intel Xeon).", "r²SCAN+SOC single point with band energies (76 atoms, 18 k-points, with a search for the band edges over many further k-points): 64 s on 16 vCPUs (Intel Xeon).", "Together these used 64 vCPU-minutes."]}}